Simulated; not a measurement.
{"formula": "Ti5Ge3", "space_group": "P6_3/mcm", "property": "Bader charges", "method": {"name": "r²SCAN, with Bader's analysis of the density", "program": "our DFT code", "known_error": "In our tests on over 100 crystals, our DFT code's and VASP's mean charges of an element differed by 0.01 e in the median, and by about 0.3 e at most, in perchlorates, where our DFT code's match a calculation with all the electrons."}, "notes": ["A Bader charge is not an oxidation state: in a salt it's usually smaller, and in an alloy it also counts how the atoms share the space.", "Our own script averages the atoms' charges, and gives any maximum of the density on a bond between two like atoms of a non-metal or metalloid to those atoms.", "Electrons between the atoms, as in an electride, count as an atom's unless the density has a maximum there."], "structure": {"cell": {"a": 7.549, "c": 5.194}, "sites": [["Ti", "4d", "1/3", "2/3", 0], ["Ti", "6g", 0.251, 0, 0.25], ["Ge", "6g", 0.6108, 0, 0.25]], "relaxed_in": "r²SCAN", "starting_structure": "a measured one from the Crystallography Open Database"}, "values": {"mean_charges_e": {"Ti": 1.11, "Ge": -1.85}, "mean_basin_volumes_Å3": {"Ti": 11.9, "Ge": 22.8}}, "ground_state": {"method": "r²SCAN", "program": "our DFT code", "energy_above_hull_meV_per_atom": 0, "magnetic_order": "none"}, "run_times": {"this_property": ["Our DFT code, r²SCAN single point with Bader charges (16 atoms, 490 k-points): 39 s on 4 vCPUs (Intel Xeon)."]}}